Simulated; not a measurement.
{"formula": "InSb2Se4Br", "space_group": "C2/m", "property": "relaxed structure and ground state", "method": {"name": "r²SCAN0", "program": "dft", "in_general": "The crystal is relaxed with density functional theory in a plane-wave PAW code, using r²SCAN0, a hybrid of r²SCAN with a quarter of exact exchange, with spin. DFT starts from a learned potential's guess (PET-MAD or PET-OMat) where that lies near the starting structure, and from the starting structure too where the guess goes far. A few collinear magnetic orders are tried wherever a moment survives, and the relaxation keeps the starting symmetry unless such an order lowers it. All this is at 0 K, for perfectly ordered crystals, without zero-point energy, spin–orbit coupling, a Hubbard U or long-range dispersion forces. Here r²SCAN relaxes each crystal first and searches its magnetic orders. r²SCAN0 then relaxes it again on a coarser k-mesh, and its energy is corrected to the usual mesh by the change that r²SCAN shows between the two. In HSE06, where we tested it, that leaves an error of about 2 meV per atom in an insulator, and up to 20 in a metal. Where both functionals give a crystal no moments and a gap of over 0.15 eV, and r²SCAN shows that the coarser mesh displaces its structure, that is corrected in the same way."}, "values": {"volume_Å3_per_atom": 28.59, "density_g_per_cm3": 5.47, "formation_energy_eV_per_atom": -0.528, "band_gap_eV": 2.44, "least_direct_gap_eV": 2.46, "magnetic_order": "none"}, "structure": {"cell": {"a": 21.326, "b": 3.988, "c": 12.354, "beta": 119.43}, "sites": [["In", "4i", 0.166, 0, 0.4406], ["Sb", "4i", 0.2042, 0, 0.0874], ["Sb", "4i", 0.4552, 0, 0.22], ["Se", "4i", 0.0384, 0, 0.2184], ["Se", "4i", 0.1812, 0, 0.8632], ["Se", "4i", 0.2893, 0, 0.6531], ["Se", "4i", 0.3996, 0, 0.9806], ["Br", "4i", 0.3922, 0, 0.4715]], "relaxed_in": "r²SCAN0", "starting_structure": "a measured one from the Crystallography Open Database", "before_relaxation": {"space_group": "C2/m", "cell": {"a": 20.772, "b": 4.002, "c": 11.939, "beta": 118.14}, "sites": [["In", "4i", 0.1627, 0, 0.44], ["Sb", "4i", 0.2023, 0, 0.092], ["Sb", "4i", 0.4529, 0, 0.2226], ["Se", "4i", 0.0384, 0, 0.2147], ["Se", "4i", 0.1798, 0, 0.859], ["Se", "4i", 0.2879, 0, 0.6554], ["Se", "4i", 0.4028, 0, 0.9772], ["Br", "4i", 0.3956, 0, 0.4654]]}}, "measured": ["Measured at an unlisted temperature: a = 20.772 Å, b = 4.002 Å, c = 11.939 Å and β = 118.14° (Wang and Hwu, Chemistry of Materials, 2007; COD 4001461). The relaxed volume is 4.6% larger. In the measured cell, the relaxed fractional coordinates put every atom within 0.13 Å of its measured place."], "notes_on_the_results": {"notes": ["Relaxed InSb₂Se₄Br: space group C2/m, 16 atoms in the primitive cell, 28.59 Å³ per atom, 5.47 g/cm³", "Neighbours: In has 4 Se (1 at 2.65, 2 at 2.70 and 1 at 2.76 Å) and 2 Br at 2.83 Å [InSe₄Br₂ octahedron, angles 88 to 95°]. Sb1 has 5 Se (1 at 2.56, 2 at 2.79 and 2 at 2.98 Å) [SbSe₅ square pyramid]. Sb2 has 5 Se (1 at 2.59, 2 at 2.68 and 2 at 3.25 Å) [SbSe₃ trigonal pyramid]. Se1 has 2 Sb at 2.68 Å and 1 In at 2.76 Å. Se2 has 5 Sb (1 at 2.56, 2 at 2.98 and 2 at 3.25 Å). Se3 has 3 In (1 at 2.65 and 2 at 2.70 Å). Se4 has 3 Sb (1 at 2.59 and 2 at 2.79 Å). Br has 2 In at 2.83 Å (90° apart). The shortest Sb–Br distance is 3.60 Å, In–In 3.71 Å and Sb–Sb 3.99 Å.", "The strongest bonds, judged by their lengths, form layers, and the shortest contact between those is Se–Se at 3.54 Å.", "Formation energy: −0.528 eV per atom, from tetragonal In (space group I4/mmm), rhombohedral Sb (space group R-3m), trigonal Se (space group P3_121) and solid Br₂ (space group Cmce).", "Magnetism: no moments.", "r²SCAN had relaxed the crystal to 28.83 Å³ per atom.", "Band gap (r²SCAN0): 2.44 eV, indirect, from a point near k = (0.52, 0, 0.02) to a point near k = (0.77, 0, −0.59). At their nearest, the two edges' k-points lie 0.25 Å⁻¹ apart. The least direct gap is 2.46 eV, at a point near k = (0.52, 0, 0.02). On this structure r²SCAN's gap is 1.36 eV, and its least direct gap is 1.39 eV. Here k is in the reciprocal axes of the conventional cell."]}, "run_times": {"this_calculation": ["r²SCAN single point, 2 runs (16 atoms): 16 s (15 k-points) and 49 s (24 k-points, spin-polarised) on 4 vCPUs (Intel Xeon).", "r²SCAN single point (16 atoms, 120 k-points): 39 s on 16 vCPUs (Intel Xeon).", "r²SCAN relaxation, 2 runs (16 atoms): 13 s (81 k-points, 6 steps) and 18 s (24 k-points, 10 steps) on 16 vCPUs (AMD EPYC).", "r²SCAN0 relaxation (16 atoms, 15 k-points, 7 steps): 82 s on 16 vCPUs (AMD EPYC).", "r²SCAN single point with band energies, 2 runs (16 atoms, 24 k-points): 10 s (bands at 23 k-points) and 27 s (bands at 64 k-points) on 16 vCPUs (Intel Xeon).", "r²SCAN single point with band energies (16 atoms, 24 k-points, bands at 11 k-points): 22 s on 4 vCPUs (Intel Xeon).", "r²SCAN0 single point with band energies (16 atoms, 48 k-points, bands at 4 k-points): 74 s on 32 vCPUs (Intel Xeon).", "Together these used 96 vCPU-minutes."]}}